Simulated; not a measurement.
{"title": "Selective deposition: a molecule's loss from a full layer of EtSH [ethanethiol] on bare TiN(100), by heat", "notation": "A star marks what is bound to the surface. Where an atom or a bond is called the face's, it may be the layer's.", "scope": "Only a few sorts of loss were searched, and “the by-product” is whatever leaves the layer. The molecule's going back as it came isn't among them. What a scission leaves on the metal wasn't followed further. No other isomer of what leaves was searched.", "series": [{"series": "Selective deposition: a molecule's loss from a layer of EtSH [ethanethiol] on each surface, by heat", "what_changes": "the surface"}, {"series": "Selective deposition: a molecule's loss from a layer of each inhibitor on bare TiN(100), by heat", "what_changes": "the inhibitor"}], "method": {"slab": "The slab was cut from the bulk crystal, with 4 atomic layers. The lowest 2 are held at the bulk's places. Its pattern was then repeated in a wider cell. It carries a layer of C₂H₅S from EtSH, held by S–Ti bonds (EtSH → C₂H₅S* + ½ H₂), with 9 in the cell, or 5.0 per nm². Learned potentials proposed that packing, and it's full by our own criterion. For each sort of loss up to three molecules were tried, from the half that the potential finds better held (or the nearest pairs, for a disulfide), and the easiest is given. A weaker one may go sooner, and the last ones later. For this record DFT relaxed all but the 80 held atoms of the slab's 232 (Ti₈₀C₁₈H₄₅N₈₀S₉), in a periodic cell of 13.36 by 13.36 Å at 90° (1.78 nm²) that is 27.5 Å high.", "dft": "Plane-wave PAW DFT, with a cutoff of 510 eV (around which the plane waves fade out), a 2×2 mesh of k-points shifted from Γ by 0.5 and 0.5 of a step, Gaussian smearing of 0.2 eV and a dipole correction. Each gas is one molecule in a box, at the same cutoff. Structures were converged on r²SCAN+rVV10's own forces, to 0.03 eV/Å unless a doubt says otherwise, by our optimiser, in which a learned potential only chooses the next point. Each energy is then a single point with a search for lower electronic states, magnetic ones included. The values in optB88-vdW, rev-vdW-DF2 and RPBE are such single points on r²SCAN+rVV10's structures, and not those methods' own minima or saddles. RPBE has no dispersion term, so can put a state that dispersion binds, as it does a large adsorbed molecule, far too high.", "search_for_reactions": "The sorts of reaction were chosen by rule, from the molecule's groups and the face's sites. Each was searched with the potential PET-MAD (PET-MAD-S 1.6, learned from r²SCAN without spin), with D3(BJ) added, from many conformers at a few sites of each kind, by climbing from half-made bonds and by driving them. DFT followed the likeliest paths of the likeliest sorts, going by their tops and by how firmly their products are held. A product is its own path's, and a lower one may lie at another site. A saddle has a negative curvature in DFT, and was followed down on both sides. No barrier was searched for between the layer and a path's own start. A lower path, or another reaction altogether, may exist.", "warnings": "The optimiser's points go through the program's interface for dynamics, which can warn of a trajectory's energy whenever the search jumps to an unrelated structure. A real change of electronic state at a given structure shows against its single point, and is then listed as a doubt.", "states": "All of these are r²SCAN+rVV10's, unless a key names another method. An atom's number is its place in the cell, and a bonded neighbour is any atom within about 1.3 times the sum of the covalent radii, which at a saddle can be a mere contact. Energies count from the surface before the step, with any arriving gas far away. An imaginary wavenumber is from DFT's curvature along a direction that the optimiser's model gave, so its size is a lower limit. The dipole is the whole cell's, and is positive where its positive end is on top. Lists of vibrations hold the other atoms still, and so can give a smaller imaginary one. Positions are those of the molecule and the atoms that hold it, with the vacuum along +z."}, "known_errors": ["This method's transition states missed our check against measurements: r²SCAN+rVV10 put 18 of 19, mostly of small molecules on silicon and metals, lower against the gas than experiments do, and was off by 0.38 eV on average (76% of their mean size, or 3.7 decades in a rate at 250 °C), and rev-vdW-DF2 by 0.30 eV (59%). A second check judged r²SCAN+rVV10's mean errors by pass marks that we fixed beforehand. Its measurements are mostly of small molecules, and its desorptions mostly of weakly bound ones, near 200 K. The 55 free-energy barriers to desorption from metals were 22% off, mostly too high, which passes, but is no better than guessing one value for all (rev-vdW-DF2 was 30% off, mostly too low, and misses). Without Au and Ag r²SCAN+rVV10's error is 32%, which would miss. The 31 on bare oxides and graphite were 18% off, which passes (rev-vdW-DF2 was 29% off, and misses). The 20 prefactors of desorption were 1.5 decades off, mostly too high, which only just passes, but is no better than guessing one value for all. The 16 free-energy barriers to a first reaction on metals were 26% off, mostly too low, which misses (rev-vdW-DF2 was 26% off, mostly too low, and misses). The 14 free-energy barriers to a layer's decomposition on metals were 51% off, mostly too high, which misses, and is no better than guessing one value for all (rev-vdW-DF2 was 50% off, and misses). The worst was four times too high, in a perfect layer that left its fragments no free site, and 3 more layers gave no value. The 10 chances that a precursor reacts at a collision were 4.2 decades off, too high in 8, which misses, and is no better than guessing one value for all (rev-vdW-DF2 was 4.0 decades off, too high in 8, and misses). About half of those references are our estimates from the dose that saturates a face, whereas the calculation is for its best site. The 12 chances that H₂ or CH₄ reacts at a collision with a metal were 1.6 decades off, too high in 12, which passes (rev-vdW-DF2 was 1.0 decades off, too high in 10, and passes). The 43 full layers' densities were 27% off, which misses. On metals the outcome was right for 42 of 43 molecules that react on heating, and 18 of 27 that leave whole, which misses. Another 5 of its slowest cases hadn't ended. No rate was checked for a precursor of Mo, Ru or Hf, on a native oxide, or for any precursor on a layer.", "Outside the rates, energies are electronic ones, extrapolated to no smearing, with no zero-point, thermal or entropy terms and no spin–orbit coupling. They hold for this slab and coverage, and the slab's size wasn't varied for this case.", "The layer is one small, perfect patch, and its neighbours' rearranging adds noise to every energy. A molecule beside a gap, a step or an earlier loss may go much sooner. One that has made further bonds to the face or to its neighbours, which this layer leaves out, may go much later.", "These are calculated steps on ideal slabs, and no forecast of whether or where a film grows, even where the methods agree. A rule that we built on such steps called 22 of 50 published cases of selective deposition rightly (44%), where always saying “no selectivity” gets 25."], "doubts": ["Some of these results are doubtful; see the notes after them."], "reactions": [{"sort": "S–C scission, with which other bonds in the layer change too", "equation": "2 C₂H₅S* → C₄H₁₀S* + S*", "reacting_bonds": {"where_the_path's_search_began": "with the C brought to a Ti atom bonded to five N and one S, for the first molecule that was tried", "bonds_to_break": ["S163–C162"], "pairs_that_the_search_drew_together": ["C162–Ti124"]}, "outcome": "One saddle was found on the path.", "doubts": ["Some of these results are doubtful; see the notes after them."], "values": [{"quantity": "energy of the highest saddle, from the surface before it", "eV": {"r²SCAN+rVV10": 1.51, "optB88-vdW": 1.37, "rev-vdW-DF2": 1.45, "RPBE": 1.81}, "agreement": "The slab's 3 methods with dispersion agree on the sign, and span 0.14 eV, or 9% of r²SCAN+rVV10's value. RPBE, without dispersion, has the same sign as r²SCAN+rVV10."}, {"quantity": "reaction energy with all the products on the surface, from the surface before it", "eV": {"r²SCAN+rVV10": 0.15, "optB88-vdW": 0.15, "rev-vdW-DF2": 0.21, "RPBE": 0.55}, "agreement": "The slab's 3 methods with dispersion agree on the sign, and span 0.06 eV, or 40% of r²SCAN+rVV10's value. RPBE, without dispersion, has the same sign as r²SCAN+rVV10."}], "states": [{"state": "the path's start", "is": "a minimum", "energy_eV": 0.03, "lengths_Å": {"S163–C162": 1.83, "C162–Ti124": 4.49}, "other_bonds_since_the_reactants": "Ti132–S187 formed, and Ti124–S163 parted"}, {"state": "the saddle", "is": "a saddle", "energy_eV": 1.51, "lengths_Å": {"S163–C162": 2.59, "C162–Ti124": 5.12}, "imaginary_wavenumber_per_cm": 430, "bonded_neighbours_Å": {"Ti124": "N104 2.00, N160 2.08, N159 2.10, N157 2.10, N156 2.16", "C162": "H167 1.08, H168 1.09, C161 1.49", "S163": "Ti125 2.22"}, "bader_charges_e": {"Ti124": 1.88, "C162": -0.06, "S163": -0.8}, "work_function_eV": 4.1, "dipole_e_Å": -1.59, "other_bonds_since_the_reactants": "Ti132–S187 formed, and Ti124–S163 parted"}, {"state": "the path's end", "is": "a minimum", "energy_eV": 0.15, "lengths_Å": {"S163–C162": 3.94, "C162–Ti124": 5.77}, "bonded_neighbours_Å": {"Ti124": "N104 2.00, N160 2.08, N159 2.10, N157 2.11, N156 2.17", "C162": "H167 1.10, H168 1.10, C161 1.52, S203 1.83", "S163": "Ti125 2.14"}, "bader_charges_e": {"Ti124": 1.88, "C162": -0.09, "S163": -0.87}, "work_function_eV": 4.12, "dipole_e_Å": -1.61, "other_bonds_since_the_reactants": "Ti132–S187 and C162–S203 formed, and Ti124–S163 parted"}], "vibrations_at_its_top": {"method": "r²SCAN+rVV10, harmonic, with imaginary wavenumbers written as negative", "moving_atoms": "CH2S2", "zero_point_energy_less_the_reactants_eV": -0.06, "wavenumbers_per_cm": [3220, 3073, 1443, 1055, 857, 805, 759, 416, 363, 346, 292, 209, 160, 139, -353]}, "positions_Å": {"the saddle": "N104 1.33 10.69 10.25; Ti124 1.36 10.68 12.24; Ti125 4.00 11.97 12.71; N156 -0.68 11.41 12.27; N157 2.00 12.68 12.34; N159 0.64 8.72 12.34; N160 3.33 10.00 12.29; C161 5.06 9.32 16.71; C162 5.32 9.41 15.24; S163 3.98 11.60 14.89; H167 6.19 9.92 14.85; H168 4.57 8.98 14.58", "the path's end": "N104 1.33 10.69 10.25; Ti124 1.36 10.68 12.25; Ti125 3.97 12.02 12.78; N156 -0.68 11.41 12.27; N157 1.98 12.69 12.31; N159 0.65 8.71 12.36; N160 3.33 10.01 12.32; C161 5.64 9.09 16.63; C162 5.90 8.67 15.20; S163 3.78 11.98 14.90; H167 6.46 9.44 14.67; H168 4.93 8.50 14.71; S203 6.82 7.11 14.98"}, "notes_on_the_results": {"doubts": ["By the path's end, C162–S203 formed too. The energies include that."]}}, {"sort": "loss of an alkene", "equation": "C₂H₅S* → C₂H₄ + S* + H*", "reacting_bonds": {"where_the_path's_search_began": "with a hydrogen going to an N atom bonded to five Ti, for the second molecule that was tried", "bonds_to_form": ["H228–N158"], "bonds_to_break": ["S227–C226", "C225–H228"]}, "outcome": "Two saddles were found on the path.", "values": [{"quantity": "energy of the highest saddle, from the surface before it", "eV": {"r²SCAN+rVV10": 2.2, "optB88-vdW": 2.23, "rev-vdW-DF2": 2.24, "RPBE": 2.77}, "agreement": "The slab's 3 methods with dispersion agree on the sign, and span 0.04 eV, or 2% of r²SCAN+rVV10's value. RPBE, without dispersion, has the same sign as r²SCAN+rVV10."}, {"quantity": "reaction energy with all the products on the surface, from the surface before it", "eV": {"r²SCAN+rVV10": 2.0, "optB88-vdW": 1.98, "rev-vdW-DF2": 2.05, "RPBE": 2.44}, "agreement": "The slab's 3 methods with dispersion agree on the sign, and span 0.07 eV, or 3% of r²SCAN+rVV10's value. RPBE, without dispersion, has the same sign as r²SCAN+rVV10."}, {"quantity": "reaction energy with the by-product in the gas, from the surface before it", "eV": {"r²SCAN+rVV10": 2.05, "optB88-vdW": 2.03, "rev-vdW-DF2": 1.99, "RPBE": 1.32}, "agreement": "The slab's 3 methods with dispersion agree on the sign, and span 0.06 eV, or 3% of r²SCAN+rVV10's value. RPBE, without dispersion, has the same sign as r²SCAN+rVV10."}, {"quantity": "desorption energy of the by-product, which includes the surface's relaxation afterwards, with no barrier searched for", "eV": {"r²SCAN+rVV10": 0.05, "optB88-vdW": 0.04, "rev-vdW-DF2": -0.07, "RPBE": -1.12}, "agreement": "The slab's 3 methods with dispersion disagree on the sign, and span 0.12 eV, about a value near zero. RPBE, without dispersion, has the opposite sign to r²SCAN+rVV10."}], "states": [{"state": "saddle 2", "is": "a saddle", "energy_eV": 2.2, "lengths_Å": {"H228–N158": 1.04, "S227–C226": 2.38, "C225–H228": 2.26}, "angles_deg": {"C225–H228–N158": 135}, "imaginary_wavenumber_per_cm": 294, "bonded_neighbours_Å": {"N158": "H228 1.04, Ti137 2.17, Ti88 2.21, Ti128 2.25, Ti140 2.26, Ti123 2.27", "C225": "H229 1.09, H230 1.09, C226 1.39, Ti128 2.42", "C226": "H231 1.08, H232 1.08, C225 1.39", "S227": "Ti140 2.20", "H228": "N158 1.04"}, "bader_charges_e": {"N158": -1.7, "C225": -0.28, "C226": -0.01, "S227": -0.76, "H228": 0.41}, "work_function_eV": 4.15, "dipole_e_Å": -1.63, "other_bonds_since_the_reactants": "Ti128–C225 formed"}, {"state": "the path's end", "is": "a minimum", "energy_eV": 2.0, "lengths_Å": {"H228–N158": 1.04, "S227–C226": 3.06, "C225–H228": 2.57}, "bonded_neighbours_Å": {"N158": "H228 1.04, Ti137 2.20, Ti128 2.23, Ti140 2.26, Ti88 2.27, Ti123 2.28", "C225": "H229 1.08, H230 1.09, C226 1.33", "C226": "H231 1.08, H232 1.08, C225 1.33", "S227": "Ti140 2.14", "H228": "N158 1.04"}, "bader_charges_e": {"N158": -1.7, "C225": -0.12, "C226": -0.02, "S227": -0.84, "H228": 0.4}, "work_function_eV": 4.19, "dipole_e_Å": -1.68}, {"state": "the surface after the step", "is": "a minimum", "lengths_Å": {"H228–N158": 1.04}, "bonded_neighbours_Å": {"N158": "H228 1.04, Ti137 2.20, Ti88 2.24, Ti123 2.25, Ti140 2.26, Ti128 2.27", "S227": "Ti140 2.14", "H228": "N158 1.04"}, "bader_charges_e": {"N158": -1.71, "S227": -0.86, "H228": 0.4}, "work_function_eV": 4.24, "dipole_e_Å": -1.71}]}], "rates": {"about": "Rates are by transition-state theory, from each named method's energies on r²SCAN+rVV10's structures, with a value for each temperature. The spread is the range of the methods' logarithms. rev-vdW-DF2 and optB88-vdW are close kin, so their agreement shows little. Gases are ideal, with their translation, rigid rotation, symmetry number and spin. Calculated vibrations are r²SCAN+rVV10's harmonic ones, of the whole molecule and of the surface's light atoms that it engages. A small imaginary one counts as real, and any under 50 cm⁻¹ is raised to that. Estimated vibrations come from a rule of ours, which turns a gas's rigid motions into soft vibrations and is fitted to calculated ones, so their prefactors are only typical ones. On 919 calculated states, most of them outside that fit, it misses the free energy's thermal part by 12% on average (about 13-fold in a rate at 280 °C), and by far more with bulky ligands, so it's shifted to match a like calculated state where there is one. Every site is taken to cover 0.2 nm², to match the calculated one, to ignore its neighbours and to trap each molecule that strikes it while it's empty. Desorption follows from that by detailed balance. “At once” marks a constant over kT/h, about 10¹³ s⁻¹, where this theory fails and no spread is given. A reaction's rate is how fast an unreacted site is converted for good, if that were its only reaction. A product can fall back until its by-product leaves, or until a further step uses it up, which is assumed to take a second. Only the time that a site spends unreacted is counted, so a rate can exceed that step's. A layer's group that leaves as a molecule counts as lost only once it's in the gas. Tunnelling, other conformers and a weakly bound molecule's free gliding are left out, so the spread isn't the whole error. These are single steps on an ideal face, and not rates of growth.", "celsius": [150, 250, 350, 450], "reactions": [{"equation": "2 C₂H₅S* → C₄H₁₀S* + S*", "note": "By r²SCAN+rVV10 at 350 °C its product mostly falls back, so its rate rests on the assumed further step, and would be higher if that is quicker, as when its parts move apart on the metal or one of them desorbs.", "vibrations": "calculated and estimated", "over_its_transition_state": {"log10_prefactor_per_second_at_250_C": 13.2, "arrhenius_activation_energy_eV_at_250_C": {"r²SCAN+rVV10": 1.49, "rev-vdW-DF2": 1.42, "optB88-vdW": 1.34}, "log10_rate_constant_per_second": {"r²SCAN+rVV10": [-4.5, -1.1, 1.2, 2.9], "rev-vdW-DF2": [-3.7, -0.5, 1.7, 3.3], "optB88-vdW": [-2.7, 0.3, 2.4, 3.9], "spread": [1.8, 1.4, 1.2, 1.0]}}, "log10_reverse_rate_constant_per_second": {"r²SCAN+rVV10": [-3.3, -0.1, 2.1, 3.7], "rev-vdW-DF2": [-1.9, 1.1, 3.1, 4.5], "optB88-vdW": [-1.6, 1.3, 3.3, 4.7], "spread": [1.7, 1.4, 1.2, 1.0]}, "log10_rate_of_first_reaching_its_product_per_site_per_second": {"r²SCAN+rVV10": [-4.5, -1.1, 1.2, 2.9], "rev-vdW-DF2": [-3.7, -0.5, 1.7, 3.3], "optB88-vdW": [-2.7, 0.3, 2.4, 3.9], "spread": [1.8, 1.4, 1.2, 1.0]}, "log10_rate_per_site_per_second_if_it_were_the_only_reaction": {"r²SCAN+rVV10": [-4.5, -1.4, -0.9, -0.8], "rev-vdW-DF2": [-3.7, -1.6, -1.3, -1.2], "optB88-vdW": [-2.8, -1.0, -0.9, -0.8], "spread": [1.7, 0.6, 0.4, 0.4]}}, {"equation": "C₂H₅S* → C₂H₄ + S* + H*", "vibrations": "estimated", "over_its_transition_state": {"log10_prefactor_per_second_at_250_C": 13.2, "log10_rate_constant_per_second": {"r²SCAN+rVV10": [-12.7, -7.8, -4.4, -1.9], "rev-vdW-DF2": [-13.2, -8.1, -4.7, -2.2], "optB88-vdW": [-13.1, -8.0, -4.6, -2.1], "spread": [0.5, 0.3, 0.3, 0.3]}}, "log10_rate_per_site_per_second_if_it_were_the_only_reaction": {"r²SCAN+rVV10": [-12.7, -7.8, -4.4, -1.9], "rev-vdW-DF2": [-13.2, -8.1, -4.7, -2.2], "optB88-vdW": [-13.1, -8.0, -4.6, -2.1], "spread": [0.5, 0.3, 0.3, 0.3]}}]}, "notes_on_the_results": {"doubts": ["The layer is crowded, in that its weakest molecule gains 0.3 eV less than a lone one in r²SCAN+rVV10. Any one molecule's loss can relieve that, so a fast loss may only thin the layer.", "In 2 C₂H₅S* → C₄H₁₀S* + S* nothing was followed to the gas. Its products lie where the path ended, which may be far above their lowest places. So the molecule may decompose nearly as fast as it crosses that top."]}, "run_times": ["r²SCAN+rVV10 relaxation, with the learned potential PET-MAD choosing the steps, 2 runs (226 to 232 atoms): 262 to 1,620 s each on 16 vCPUs (AMD EPYC, Intel Xeon).", "r²SCAN+rVV10 single point, with a search for lower electronic states, 8 runs (232 atoms): 1,051 to 3,801 s each on 16 vCPUs (AMD EPYC, Intel Xeon).", "search for the step's paths with the learned potential PET-MAD and D3(BJ), 2 runs (232 atoms): 10,486 to 11,162 s each on 32 vCPUs (AMD EPYC).", "r²SCAN+rVV10 search for saddles and their ends in the DFT code, with the learned potential PET-MAD choosing the steps, 2 runs (232 atoms): 3,742 to 10,489 s each on 16 vCPUs (AMD EPYC, Intel Xeon).", "rev-vdW-DF2 single point, with a search for lower electronic states (232 atoms): 493 s on 16 vCPUs (AMD EPYC).", "optB88-vdW single point, with a search for lower electronic states (232 atoms): 554 s on 16 vCPUs (Intel Xeon).", "RPBE single point, with a search for lower electronic states (232 atoms): 782 s on 16 vCPUs (AMD EPYC).", "rev-vdW-DF2 single points on 2 structures in the DFT code, with a search for lower electronic states (232 atoms): 794 s on 16 vCPUs (AMD EPYC).", "optB88-vdW single points on 2 structures in the DFT code, with a search for lower electronic states (232 atoms): 1,257 s on 16 vCPUs (AMD EPYC).", "RPBE single points on 2 structures in the DFT code, with a search for lower electronic states (232 atoms): 1,392 s on 16 vCPUs (AMD EPYC).", "a run of the DFT code that needed more memory, 2 runs (226 to 232 atoms): 1,461 to 1,660 s each on 16 vCPUs (AMD EPYC, Intel Xeon).", "r²SCAN+rVV10 single point, with a search for lower electronic states, 2 runs (226 to 232 atoms): 541 to 2,585 s each on 32 vCPUs (AMD EPYC, Intel Xeon).", "r²SCAN+rVV10 relaxation of a molecule in the DFT code, with the learned potential PET-MAD choosing the steps (6 atoms): 41 s on 8 vCPUs (Intel Xeon).", "r²SCAN+rVV10 single point of a molecule in the DFT code, with a search for lower electronic states (6 atoms): 194 s on 8 vCPUs (Intel Xeon).", "rev-vdW-DF2 single point of a molecule in the DFT code, with a search for lower electronic states (6 atoms): 18 s on 8 vCPUs (AMD EPYC).", "optB88-vdW single point of a molecule in the DFT code, with a search for lower electronic states (6 atoms): 19 s on 8 vCPUs (AMD EPYC).", "RPBE single point of a molecule in the DFT code, with a search for lower electronic states (6 atoms): 10 s on 8 vCPUs (AMD EPYC).", "rev-vdW-DF2 single points on 4 structures in the DFT code, with a search for lower electronic states (232 atoms): 2,909 s on 16 vCPUs (Intel Xeon).", "optB88-vdW single points on 4 structures in the DFT code, with a search for lower electronic states (232 atoms): 5,704 s on 16 vCPUs (Intel Xeon).", "RPBE single points on 4 structures in the DFT code, with a search for lower electronic states (232 atoms): 6,444 s on 16 vCPUs (Intel Xeon).", "r²SCAN+rVV10 force constants by finite differences in the DFT code, 2 runs (232 atoms): 4,135 to 5,103 s each on 16 vCPUs (Intel Xeon)."]}